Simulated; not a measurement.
{"formula": "NiPtZn", "space_group": "Amm2", "property": "electric field gradients and quadrupole couplings", "method": {"name": "r²SCAN", "program": "our DFT code", "known_error": "These runs use our DFT code's usual PAW data, as the ground state did."}, "notes": ["The gradients are for atoms at rest. Vzz is the tensor's principal value of largest size. A coupling is the size of eQVzz/h, for the isotope's tabulated quadrupole moment Q (Stone, IAEA, INDC(NDS)-0833, 2021). A site's number counts its element's sites in the structure's order.", "Spin–orbit coupling is left out, which can move the gradients at and beside Pt. In our tests it moved some heavy elements' by next to nothing, and Bi's in Bi₂Se₃ by over half.", "The gradients are those of the magnetic state, whose order, uneven filling of the orbitals or slight distortion can give a site a gradient or an asymmetry that the structure's symmetry forbids. Where it makes a site's atoms differ, the largest is given. An NQR line leaves out the hyperfine field of that order, which would split it."], "caution": "Some of these results are doubtful; see the notes after them.", "values": {"sites": {"Ni1": {"Vzz_1e21_V_per_m2": -0.62, "asymmetry": 0.69, "isotope": "61Ni", "quadrupole_coupling_size_MHz": 2.44, "highest_NQR_line_MHz": 1.31}, "Ni2": {"Vzz_1e21_V_per_m2": -0.48, "asymmetry": 0.38, "isotope": "61Ni", "quadrupole_coupling_size_MHz": 1.87, "highest_NQR_line_MHz": 0.957}, "Pt1": {"Vzz_1e21_V_per_m2": -8.17, "asymmetry": 0.08, "Vzz_axis": "along c"}, "Pt2": {"Vzz_1e21_V_per_m2": -5.02, "asymmetry": 0.36, "Vzz_axis": "along b"}, "Zn1": {"Vzz_1e21_V_per_m2": 2.31, "asymmetry": 0.37, "isotope": "67Zn", "quadrupole_coupling_size_MHz": 6.81, "highest_NQR_line_MHz": 1.99}, "Zn2": {"Vzz_1e21_V_per_m2": 4.19, "asymmetry": 0.57, "isotope": "67Zn", "quadrupole_coupling_size_MHz": 12.4, "highest_NQR_line_MHz": 3.51}}}, "structure": {"cell": {"a": 3.719, "b": 3.732, "c": 11.262}, "sites": [["Ni", "2a", 0, 0, 0], ["Ni", "2a", 0, 0, 0.3383], ["Pt", "2b", 0.5, 0, 0.1634], ["Pt", "2b", 0.5, 0, 0.8442], ["Zn", "2a", 0, 0, 0.6734], ["Zn", "2b", 0.5, 0, 0.5]], "relaxed_in": "r²SCAN", "starting_structure": "a calculated one from the Alexandria database"}, "ground_state": {"method": "r²SCAN", "program": "our DFT code", "energy_above_hull_meV_per_atom": 97, "magnetic_order": "ferromagnetic", "kind_of_order_is_decided_in_this_method": false}, "notes_on_the_results": {"notes": ["By Löwdin's projections in our DFT code, Pt1's d orbitals hold 9.26 electrons, and dxy + dx²−y² − (dxz + dyz)/2 − dz² is +0.04, with z along the axis of Vzz; Pt2's d orbitals hold 9.20 electrons, and dxy + dx²−y² − (dxz + dyz)/2 − dz² is 0.00, with z along the axis of Vzz. These counts move charge from anions to cations, so they compare only between sites with like neighbours, and to about 0.03 electron. A positive imbalance makes Vzz more positive, but uneven p orbitals, which aren't counted, often outweigh it.", "The gradient at Pt1 and Pt2 is what is left of large parts that cancel.", "The gradient at Ni1 and Ni2 is less sure than the known error says. In our repeats of gradients over 0.3 × 10²¹ V/m² that passed our other checks, our DFT code's and VASP's sizes differed by over a quarter at 17 of 48 sites of Ni, against 4% of the sites of most other elements.", "At Ni1, Ni2, Zn1 and Zn2, a coarser mesh of k-points may change the gradient by up to a quarter, or by 0.04 × 10²¹ V/m² where it is small.", "We haven't compared a gradient at Pt1 and Pt2 with measurement, so the known error doesn't cover it.", "The remaining notes are on the crystal's structure and ground state.", "The magnetic order is undecided, since the lowest states are too close to rank with confidence. DFT often gives a metal weak moments that the real one lacks, so this one's may not be real."]}, "run_times": {"this_property": ["Our DFT code, r²SCAN single point with electric field gradients (6 atoms, 5,184 k-points, spin-polarised): 1.7 min on 16 vCPUs (Intel Xeon).", "Our DFT code, r²SCAN single point with electric field gradients on a coarser k-mesh as a check (6 atoms, 2,304 k-points, spin-polarised): 5.0 min on 4 vCPUs (Intel Xeon).", "Our DFT code, r²SCAN single point (6 atoms, 1,344 k-points, spin-polarised): 64 s on 16 vCPUs (Intel Xeon).", "Together these used 64 vCPU-minutes."]}}